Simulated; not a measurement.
{"formula": "BaCr10O15", "space_group": "Cmce", "property": "orbital make-up of the electronic states", "method": {"name": "r²SCAN+U (U = 1 eV on Cr), with Löwdin's projections of the states", "program": "our DFT code", "known_error": "In our tests on eleven compounds of Cr to Ni, VASP's U, which acts on other orbitals than our DFT code's, gave the d states 1 to 9 points more of the valence edge, in one made the lowest empty state another band's, and moved the d states' centre up by up to 0.4 eV and the anion's p down by up to 0.6 in the five where those were compared, while another choice of orbitals often changes a share by 10 to 60% of itself."}, "notes": ["Our DFT code projects the states on free atoms' orbitals, made orthogonal by Löwdin's method, and our own script averages over energy, so counts and shares are approximate.", "A shell's centre is the mean energy of the middle 80% of its filled states, over all its element's atoms, and its marks are the means around their 10% and 90% points. Its count includes its share of the bonds, so a formally empty shell has one too.", "What a shell has below the lowest energy that is counted, as in the 2s bands of N, O and F, is left out, so its count can be short.", "Energies are from the valence-band top, and states are counted down to −12 eV, or −17 for Ba 5p. A shell may have gaps between its marks, so its centre is a mean and needn't be a level. Weight in a distant band can pull a mark far out, and the centre too.", "The U lowers the filled states of the shell that it acts on and raises the empty ones, so these figures depend on its size.", "The shares of the highest filled and the lowest empty state are means over any states that are degenerate with them. Those within 0.3 eV can differ, since a flatter band nearby can outweigh that state.", "The rest of the states lies in shells that aren't named, such as most elements' outer s, or in no orbital, as between the atoms. Most metals' empty p shells aren't projected on, so their neighbours' counts and shares take in part of that weight.", "The empty d shell of Ba is projected on for the shares, and not for the counts.", "The d shell of Ba is wide enough to take in part of the neighbours' states, so its weight in the filled states can be too high.", "These states are calculated without spin–orbit coupling, which would split Ba 5p.", "The remaining notes are on the crystal's structure and ground state.", "In our tests on oxides, the gap in r²SCAN with a U missed measured ones by 0.5 eV on average, and was about as often too wide as too narrow.", "r²SCAN+U can choose the wrong magnetic order, or give one to a crystal that really has none."], "caution": "The crystal's structure or ground state is in some doubt; see the notes after the results.", "structure": {"cell": {"a": 11.528, "b": 10.146, "c": 9.447}, "sites": [["Ba", "4a", 0, 0, 0], ["Cr", "8f", 0, 0.1826, 0.3651], ["Cr", "16g", 0.1265, 0.0838, 0.6422], ["Cr", "16g", 0.2453, 0.1642, 0.1167], ["O", "4b", 0.5, 0, 0], ["O", "8d", 0.2553, 0, 0], ["O", "8e", 0.25, 0.3164, 0.25], ["O", "8f", 0, 0.1473, 0.7577], ["O", "16g", 0.1295, 0.2367, 0.5037], ["O", "16g", 0.1308, 0.091, 0.2577]], "relaxed_in": "r²SCAN+U (U = 1 eV on Cr)", "starting_structure": "a measured one from the Crystallography Open Database"}, "values": {"filled_shells": {"Ba 5p": {"electrons_per_atom": 5.9, "centre_eV": -13.94, "lower_mark_eV": -14.1, "upper_mark_eV": -13.0}, "Cr 3d": {"electrons_per_atom": 4.2, "centre_eV": -4.36, "lower_mark_eV": -7.7, "upper_mark_eV": -2.1}, "O 2p": {"electrons_per_atom": 5.0, "centre_eV": -6.12, "lower_mark_eV": -8.1, "upper_mark_eV": -3.7}}, "shares_within_0.3_eV_of_the_valence_band_top_percent": {"Cr 3d": 77, "O 2p": 13, "the rest": 10}, "shares_within_0.3_eV_of_the_conduction_band_bottom_percent": {"Cr 3d": 77, "O 2p": 14, "the rest": 9}, "shares_of_the_highest_filled_state_percent": {"Cr 3d": 75, "O 2p": 14, "Ba 5d": 1, "the rest": 10}, "shares_of_the_lowest_empty_state_percent": {"Cr 3d": 79, "O 2p": 11, "the rest": 9}}, "ground_state": {"method": "r²SCAN+U", "program": "our DFT code", "energy_above_hull_meV_per_atom": 39, "magnetic_order": "antiferromagnetic"}, "notes_on_the_results": {"notes": ["The highest energy at which Ba 5p holds most of the states is −13.77 eV, and the next band begins 4.70 eV above that.", "The remaining notes are on the crystal's structure and ground state.", "The lowest calculated mixture of competing phases rests on the fitted energy of Cr, with which that metal's compounds are usually off by 0.1 eV for each of its atoms, and seldom by over 0.3. Alloys and other metal-rich compounds of Cr are left out in r²SCAN+U, and one of them might lower the mixture.", "In its magnetic order, a distortion strains the crystal by up to 0.4% and shifts atoms by up to 0.06 Å, which is averaged out in the structure that is given.", "The electrons with a U may settle in several states, and this is the lowest that a search found in this cell."]}, "run_times": {"this_property": ["Our DFT code, r²SCAN+U single point with density of states, 2 runs (104 atoms, 3×3×3 k-mesh, 180-point k-mesh for the density of states, spin-polarised): 36 to 41 min each on 16 vCPUs (AMD EPYC).", "Of these, the runs added for the analysis of the shells (methods run: r²SCAN+U) used 11 vCPU-hours.", "Of these, the runs added for the analysis of the band edges (methods run: r²SCAN+U) used 9.7 vCPU-hours.", "A calculation may also rest on runs that weren't added for it."]}}